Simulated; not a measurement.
{"formula": "CoMn3O8", "space_group": "R-3m", "property": "effective masses", "method": {"name": "r²SCAN+U+rVV10 without spin–orbit coupling or phonons, as the bare bands' conductivity masses, averaged over each edge's carriers at 300 K", "program": "The DFT code and BoltzTraP2 26.3.1"}, "notes": ["A carrier's mass is the harmonic mean over directions.", "The distance to the next band is the least at one k-point, among the states within 0.1 eV of the edge.", "A density-of-states mass is that of one band with both spins which would hold as many carriers.", "The moments are held in their order, which a real crystal may have lost at 300 K. Another order, even of nearly the same energy, can halve or double a heavy mass.", "These masses can depend strongly on the U, and with the same U two codes differed by a quarter in one of our tests. Real carriers in such a crystal may hop as small polarons, which are left out.", "Coordinates of k are in the reciprocal axes of the conventional cell.", "The remaining notes are on the crystal's structure and ground state.", "In our tests on oxides, the gap in r²SCAN with a U missed measured ones by 0.5 eV on average, and was about as often too wide as too narrow.", "r²SCAN+U+rVV10 can choose the wrong magnetic order, or give one to a crystal that really has none."], "caution": "Some of these results are doubtful; see the notes after them.", "values": {"electron_mass_mₑ": 1.3, "electron_masses_by_direction_mₑ": {"in the ab plane": 1.1, "along c": 1.6}, "electron_density_of_states_mass_mₑ": 1.6, "effective_density_of_conduction_states_at_300_K_per_cm3": 5.2e+19, "conduction_bottom_at": "zone-boundary point k = (0, 0.5, 1)", "distance_to_the_next_conduction_band_of_its_spin_eV": 0.62, "distance_to_the_conduction_bottom_of_the_other_spin_eV": 0.32, "hole_mass_mₑ": 3.8, "hole_masses_by_direction_mₑ": {"in the ab plane": 2.9, "along c": 10}, "hole_density_of_states_mass_mₑ": 12, "effective_density_of_valence_states_at_300_K_per_cm3": 9.9e+20, "valence_top_at": "near k = (0.18, 0.24, 0.17)", "distance_to_the_next_valence_band_of_its_spin_eV": 0.13, "distance_to_the_valence_top_of_the_other_spin_eV": 0.12}, "structure": {"cell": {"a": 5.702, "c": 13.215}, "sites": [["Co", "3a", 0, 0, 0], ["Mn", "9e", 0.5, 0, 0], ["O", "6c", 0, 0, 0.2617], ["O", "18h", 0.1654, 0.8346, 0.0713]], "relaxed_in": "r²SCAN+U+rVV10 (U = 2.3 eV on Co and 1.7 eV on Mn)", "starting_structure": "a calculated one from the Alexandria database"}, "ground_state": {"method": "r²SCAN+U+rVV10", "program": "dft", "energy_above_hull_meV_per_atom": 110, "magnetic_order": "ferromagnetic", "kind_of_order_is_decided_in_this_method": false}, "notes_on_the_results": {"notes": ["The gap of these bands, 1.48 eV, is well under HSE06's, 2.57, but HSE06 can overstate the gaps of such compounds, so either may be the nearer.", "The remaining notes are on the crystal's structure and ground state.", "Another structure of this formula, one from the Materials Project in space group P6_3mc, lies 9 meV per atom below the crystal.", "The magnetic order is undecided, since the lowest states are too close to rank with confidence.", "The gap depends on the order: in r²SCAN+U+rVV10 and on the same k-points, another state, with opposed spins and no net moment, has a gap that is 0.27 eV wider."], "on_the_method": {"known_error": "We have no test on magnets or on bands as narrow as its holes', whose masses depend strongly on the functional and the U, and whose real carriers often hop as small polarons."}}, "run_times": {"this_property": ["r²SCAN+U+rVV10 single point with band energies, 6 runs (12 atoms, 400 k-points, spin-polarised): from 12 s (bands at 1 k-point) to 36 s (bands at 320 k-points) on 16 vCPUs (AMD EPYC), summing to 2.1 min.", "BoltzTraP2, band interpolation and Boltzmann transport (12 atoms, 9 bands, 568 irreducible k-points): 14 s on 4 vCPUs (AMD EPYC).", "Together these used 35 vCPU-minutes."]}}